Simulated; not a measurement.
{"title": "Surface group's replacement, on amorphous InGaZnO₄ with 6.9 OH per nm²: EtOH replaces a surface OH with OEt, releasing H₂O", "sort": "surface group's replacement", "process": "Steps of this sort occur in a surface's treatment before or during atomic layer deposition. These molecules and this surface are one of many combinations that were calculated for comparison, and need not be a working process.", "equation": "OH* + EtOH → OEt* + H₂O", "notation": "A star marks what is bound to the surface.", "surface": "amorphous InGaZnO₄ with 6.9 OH per nm²", "molecules": ["EtOH, ethanol", "H₂O, water"], "series": [{"series": "on several surfaces: EtOH replaces a surface OH with OEt, releasing H₂O", "what_changes": "the surface", "here": "amorphous InGaZnO₄ with 6.9 OH per nm²"}, {"series": "on amorphous InGaZnO₄ with 6.9 OH per nm²: HY replaces a surface OH with Y, releasing H₂O", "what_changes": "the molecule HY", "here": "EtOH"}], "method": {"slab": "The slab was cut from a glass that the learned potential PET-MAD-S 1.6 quenched from the melt, and that r²SCAN+rVV10 relaxed to zero stress. Its lower part is held, and carries three split water molecules. That potential placed the water, and annealed the slab, and r²SCAN+rVV10 then chose among several forms. This is one patch of 1.2 nm² of one glass, whose sites differ from each other and from other patches'. For this record DFT relaxed all but the 49 held atoms of the slab's 105 (Ga₁₂In₁₂Zn₁₂H₁₄O₅₅), in a periodic cell of 10.83 by 10.76 Å at 88° (1.16 nm²) that is 27.5 Å high. Any DFT that went into making the slab beforehand, as for its lattice constants, was done in our DFT code, another plane-wave PAW code.", "dft": "Plane-wave PAW DFT in VASP 6.6.1, with a cutoff of 500 eV, the Γ point alone, Gaussian smearing of 0.01 eV and a dipole correction. Each gas is one molecule in a box, at the same cutoff. The PAW datasets are VASP's C_GW_new, Ga_d, H_GW, In_d, O_GW_new and Zn_GW, whose projectors are applied in real space on slabs. Structures were converged on r²SCAN+rVV10's own forces, to 0.03 eV/Å unless a doubt says otherwise, by our optimiser, in which a learned potential only chooses the next point. Each energy is then a single point from a fresh start, with its total moment held at a whole number. Where a closed shell on a slab had orbitals that polarise easily, or a narrow gap, a start with opposed moments was tried too, and a triplet if that won, if the gap was narrow or, in r²SCAN+rVV10, if one atom had filled and empty levels close together. A molecule with a small gap was tried at other total moments. Other methods began from r²SCAN+rVV10's moments, and on a slab kept an open shell's total. The lowest state is given, and that search can miss a lower one. The values in HSE06-D3(BJ), rev-vdW-DF2 and RPBE are such single points on r²SCAN+rVV10's structures, and not those methods' own minima or saddles. RPBE has no dispersion term, so can put a state that dispersion binds, as it does a large adsorbed molecule, far too high. Short launches in RPBE start each run, seed its spins, and print the charges of r²SCAN+rVV10's orbitals, which they then hold still. Their energies and forces, of which VASP can warn, aren't used.", "search": "Paths were searched with the potential PET-MAD (PET-MAD-S 1.6, learned from r²SCAN without spin), with D3(BJ) added. From 6 choices of reacting atoms it relaxed 195 poses with the bonds half made, tried to climb from 33 of them to saddles, and drove the bonds from 20 other starts, and found 18 paths, repeats included. The choices were of these sorts: in place of an OH bonded to one Ga, with the molecule's hydrogen going straight to the OH; in place of an OH bonded to one Ga, with the molecule's proton passed on by an OH bonded to one Ga; at a Ga atom bonded to four O, beside an OH bonded to one Ga, with the molecule's hydrogen going straight to the OH; at a Zn atom bonded to four O, beside an OH bonded to one Ga, with the molecule's hydrogen going straight to the OH. A second learned potential made 186 further searches for saddles and relaxed 200 poses of the adsorbed gas. 8 of the lowest paths were then tried in DFT. The record gives one that runs downhill from the gas if there is one, and otherwise the lowest, preferring those without side reactions. Each saddle has a negative curvature in DFT, and was followed down on both sides. A lower path, or another reaction altogether, may exist. Any barrier between the gas and the path's start wasn't searched for in DFT.", "zero_point_terms": "They are harmonic, from the vibrations of 19 atoms at and around the reacting bonds, with all the others held. Each is for r²SCAN+rVV10's own states, and needn't suit a method whose value is between others. DFT's are from central differences of 0.03 Å, which soften the turning of an X–H, so that a free H₂'s or HF's reads up to about 200i cm⁻¹. "}, "known_errors": ["This sort of step hasn't been checked against measurements. Where 17 of our saddles' energies from the gas were set against experiments, mostly for small molecules on silicon and metals, r²SCAN+rVV10 was off by 0.38 eV on average (70% of their mean size), and too low in 16. On the same structures the error was 0.30 eV (55%) in rev-vdW-DF2, 0.28 eV (51%) in RPBE. These checks, and any counts of repeated searches, are from calculations in our DFT code, another code. On our DFT code's structures for 81 cases, VASP's barriers and energies differed from that code's by a mean 0.016 eV in r²SCAN+rVV10 (1.4% of their mean size), by 0.009 eV or less in HSE06-D3(BJ) and RPBE (under 1%), and by 0.031 eV in rev-vdW-DF2 (3%). In the 38 quickest of 64 cases that were repeated whole, r²SCAN+rVV10's values differed by a median 0.013 eV (1%). But three of those searches ended with another path or site, and had values up to fourfold, or 1.5 eV, apart.", "In 97 random steps of this kind, searched with one potential, a second search with twice the tries found a path more than 0.1 eV lower, or one with no barrier, in 16, where barriers averaged 0.9 eV. Three slower ones hadn't ended, and neither search can find a mechanism that wasn't among its routes.", "In our DFT code, a finer k-mesh moved barriers and reaction energies by under 0.01 eV on average (under 1%), and by 0.17 eV at most.", "Energies are electronic ones, extrapolated to no smearing, with no zero-point, thermal or entropy terms and no spin–orbit coupling. They hold for this slab and coverage, and the slab's size wasn't varied for this case."], "doubts": ["Some of these results are doubtful; see the notes after them."], "reacting_bonds": {"site_and_mechanism": "at a Ga atom bonded to four O, beside an OH bonded to one Ga, with the molecule's hydrogen going straight to the OH", "bonds_to_form": ["H114–O66", "Ga70–O108"], "bonds_to_break": ["O108–H114"], "bonds_free_to_break_or_stay": ["Ga81–O66"]}, "outcome": "One saddle was found on the path. The path's largest rise is from the adsorbed complex to the products apart.", "values": [{"quantity": "barrier", "definition": "The energy of the saddle less that of the adsorbed complex. The path itself starts 0.06 eV above the latter, and no barrier between those two was calculated.", "eV": {"r²SCAN+rVV10": 0.7, "HSE06-D3(BJ)": 0.75, "rev-vdW-DF2": 0.59, "RPBE": 0.45}, "agreement": "The slab's 3 methods with dispersion span 0.16 eV, or 23% of r²SCAN+rVV10's value.", "zero_point_term_to_add_eV": {"r²SCAN+rVV10": -0.08}}, {"quantity": "saddle's energy from the gas", "definition": "The energy of the saddle less that of the reactants apart. It's negative where the saddle lies below the gas's level.", "eV": {"r²SCAN+rVV10": -0.48, "HSE06-D3(BJ)": -0.25, "rev-vdW-DF2": -0.32, "RPBE": 0.74}, "agreement": "The slab's 3 methods with dispersion agree on the sign, and span 0.23 eV, or 48% of r²SCAN+rVV10's value. RPBE, without dispersion, has the opposite sign to r²SCAN+rVV10.", "zero_point_term_to_add_eV": {"r²SCAN+rVV10": 0.0}}, {"quantity": "reverse barrier", "definition": "The energy of the saddle less that of the path's end.", "eV": {"r²SCAN+rVV10": 0.37, "HSE06-D3(BJ)": 0.33, "rev-vdW-DF2": 0.33, "RPBE": 0.36}, "agreement": "The slab's 3 methods with dispersion span 0.04 eV, or 11% of r²SCAN+rVV10's value.", "zero_point_term_to_add_eV": {"r²SCAN+rVV10": -0.03}}, {"quantity": "largest rise", "definition": "Each method's own largest rise from one state to a later one, between the reactants and the products, among the states that it calculated. In r²SCAN+rVV10 it's from the adsorbed complex to the products apart.", "eV": {"r²SCAN+rVV10": 1.19, "HSE06-D3(BJ)": 1.1, "rev-vdW-DF2": 0.92, "RPBE": 0.74}, "agreement": "The slab's 3 methods with dispersion span 0.27 eV, or 23% of r²SCAN+rVV10's value.", "zero_point_term_to_add_eV": {"r²SCAN+rVV10": -0.15}}, {"quantity": "adsorption energy", "definition": "The energy of the adsorbed complex less that of the reactants apart. It's negative where the gas binds, before it reacts. Places near the reacting sites were searched, and DFT also began from the lowest pose of a separate search over the whole face.", "eV": {"r²SCAN+rVV10": -1.18, "HSE06-D3(BJ)": -1.0, "rev-vdW-DF2": -0.92, "RPBE": 0.29}, "agreement": "The slab's 3 methods with dispersion agree on the sign, and span 0.26 eV, or 22% of r²SCAN+rVV10's value. RPBE, without dispersion, has the opposite sign to r²SCAN+rVV10.", "zero_point_term_to_add_eV": {"r²SCAN+rVV10": 0.08}}, {"quantity": "reaction energy", "definition": "The energy of the products apart less that of the reactants apart. It's negative where the step releases energy. The surface after was relaxed from this path's end, and may not be in its lowest form.", "eV": {"r²SCAN+rVV10": 0.01, "HSE06-D3(BJ)": 0.11, "rev-vdW-DF2": 0.0, "RPBE": 0.45}, "agreement": "The slab's 3 methods with dispersion span 0.11 eV.", "zero_point_term_to_add_eV": {"r²SCAN+rVV10": -0.08}}, {"quantity": "reaction energy to the lowest product found", "definition": "The same equation's energy, to the lowest product of a separate search over sites and conformers, which a learned potential proposed and DFT relaxed. No path to that product was calculated. This case's series take this value. Its route or site, before it relaxed: in place of an OH bonded to one Ga, with the molecule's hydrogen going straight to the OH. In it Ga83 is bonded to O108, O71, O78 and O67; O108 is bonded to C107 and Ga83.", "eV": {"r²SCAN+rVV10": -0.17, "HSE06-D3(BJ)": -0.18, "rev-vdW-DF2": -0.12, "RPBE": 0.39}, "agreement": "The slab's 3 methods with dispersion agree on the sign, and span 0.06 eV, or 35% of r²SCAN+rVV10's value. RPBE, without dispersion, has the opposite sign to r²SCAN+rVV10."}, {"quantity": "reaction energy before anything leaves", "definition": "The energy of the path's end less that of the reactants apart.", "eV": {"r²SCAN+rVV10": -0.85, "HSE06-D3(BJ)": -0.58, "rev-vdW-DF2": -0.66, "RPBE": 0.38}, "agreement": "The slab's 3 methods with dispersion agree on the sign, and span 0.27 eV, or 32% of r²SCAN+rVV10's value. RPBE, without dispersion, has the opposite sign to r²SCAN+rVV10.", "zero_point_term_to_add_eV": {"r²SCAN+rVV10": 0.03}}, {"quantity": "desorption energy of what leaves", "definition": "The energy of the products apart less that of the path's end. It includes the surface's relaxation afterwards, and no barrier to it was searched for.", "eV": {"r²SCAN+rVV10": 0.86, "HSE06-D3(BJ)": 0.68, "rev-vdW-DF2": 0.66, "RPBE": 0.07}, "agreement": "The slab's 3 methods with dispersion agree on the sign, and span 0.20 eV, or 23% of r²SCAN+rVV10's value. RPBE, without dispersion, has the same sign as r²SCAN+rVV10.", "zero_point_term_to_add_eV": {"r²SCAN+rVV10": -0.11}}], "rate_constants": {"about": "log₁₀ of rates in s⁻¹ over one saddle at one site, by harmonic transition-state theory. Each takes its method's energies, and r²SCAN+rVV10's quantum vibrations of the atoms that the zero-point terms cover, with those under 50 cm⁻¹ raised to that. The spread is that of the methods with dispersion. It isn't the whole error, since tunnelling, other paths, anharmonic motion and the other atoms' entropy are left out. None is given where a barrier is too low for the theory, or from a molecule that the method binds by under 3kT. They haven't been checked against measurements, and aren't rates of growth or etching.", "tables": [{"of": "From the gas over the saddle. It's for a free site and an ideal gas at 1 Torr, and holds while adsorbed molecules mostly desorb again. None is given where they would mostly fill the site. The products lie above this saddle, so the whole step can be far slower.", "rates": [{"celsius": 100, "log10_per_second": {"r²SCAN+rVV10": null, "HSE06-D3(BJ)": 3.3, "rev-vdW-DF2": 4.3, "RPBE": -10.1}}, {"celsius": 200, "log10_per_second": {"r²SCAN+rVV10": null, "HSE06-D3(BJ)": 2.6, "rev-vdW-DF2": 3.4, "RPBE": -8.0}}, {"celsius": 300, "log10_per_second": {"r²SCAN+rVV10": 4.2, "HSE06-D3(BJ)": 2.1, "rev-vdW-DF2": 2.8, "RPBE": -6.6}, "spread_in_decades": 2.1}, {"celsius": 400, "log10_per_second": {"r²SCAN+rVV10": 3.6, "HSE06-D3(BJ)": 1.9, "rev-vdW-DF2": 2.4, "RPBE": -5.6}, "spread_in_decades": 1.7}]}, {"of": "From the adsorbed complex over the saddle. The molecule can desorb instead, so this doesn't rank gases by how readily they react. The products lie above this saddle, so the whole step can be far slower.", "rates": [{"celsius": 100, "log10_per_second": {"r²SCAN+rVV10": 4.3, "HSE06-D3(BJ)": 3.6, "rev-vdW-DF2": 5.8, "RPBE": null}, "spread_in_decades": 2.2}, {"celsius": 200, "log10_per_second": {"r²SCAN+rVV10": 6.1, "HSE06-D3(BJ)": 5.6, "rev-vdW-DF2": 7.3, "RPBE": null}, "spread_in_decades": 1.7}, {"celsius": 300, "log10_per_second": {"r²SCAN+rVV10": 7.3, "HSE06-D3(BJ)": 6.8, "rev-vdW-DF2": 8.2, "RPBE": null}, "spread_in_decades": 1.4}, {"celsius": 400, "log10_per_second": {"r²SCAN+rVV10": 8.1, "HSE06-D3(BJ)": 7.7, "rev-vdW-DF2": 8.9, "RPBE": null}, "spread_in_decades": 1.2}]}, {"of": "Backwards from the path's end over the saddle. The molecule can desorb instead, so this doesn't rank gases by how readily they react.", "rates": [{"celsius": 100, "log10_per_second": {"r²SCAN+rVV10": 7.9, "HSE06-D3(BJ)": 8.5, "rev-vdW-DF2": 8.4, "RPBE": null}, "spread_in_decades": 0.6}, {"celsius": 200, "log10_per_second": {"r²SCAN+rVV10": 8.9, "HSE06-D3(BJ)": 9.4, "rev-vdW-DF2": 9.3, "RPBE": null}, "spread_in_decades": 0.5}, {"celsius": 300, "log10_per_second": {"r²SCAN+rVV10": 9.5, "HSE06-D3(BJ)": 9.9, "rev-vdW-DF2": 9.9, "RPBE": null}, "spread_in_decades": 0.4}, {"celsius": 400, "log10_per_second": {"r²SCAN+rVV10": 10.0, "HSE06-D3(BJ)": 10.3, "rev-vdW-DF2": 10.3, "RPBE": null}, "spread_in_decades": 0.3}]}]}, "notes": ["HSE06-D3(BJ)'s exact exchange is on VASP's coarser grid (PRECFOCK = Fast). "], "states": {"about": "All of these are r²SCAN+rVV10's, unless a key names another method. An atom's number is its place in the cell, and a bonded neighbour is any atom within about 1.3 times the sum of the covalent radii, which at a saddle can be a mere contact. Energies count from the surface before the step, with any arriving gas far away. An imaginary wavenumber is from DFT's curvature along a direction that the optimiser's model gave, so its size is roughly a lower limit. Stiff vibrations are the harmonic ones above 1300 cm⁻¹, of the atoms around the reacting bonds alone. A slab's gap and edges are those of the whole thin slab at its k-points, surface states and underside included, so they aren't the material's own. Where a molecule has no bound empty level, its LUMO is a state of its box. The dipole is the whole cell's, and is positive where its positive end is on top. Bader's charges are from VASP's smooth valence density, in basins that critic2 found, and in tests lay up to 0.23 e from those of our DFT code (about 6% of Si's, and 10% of H's). ", "in_order": [{"state": "the surface before the step", "is": "a minimum", "lengths_Å": {"Ga81–O66": 1.79}, "stiff_vibrations_per_cm": [3694], "bonded_neighbours_Å": {"O66": "H102 0.97, Ga81 1.79", "Ga70": "O79 1.82, O77 1.85, O56 1.88, O74 1.89", "Ga81": "O66 1.79, O79 1.86, O67 1.87, O69 1.91"}, "bader_charges_e": {"O66": -1.27, "Ga70": 1.89, "Ga81": 1.87}, "gap_eV": {"r²SCAN+rVV10": 1.87, "HSE06-D3(BJ)": 3.01}, "band_edges_from_the_vacuum_eV": {"r²SCAN+rVV10": {"highest_filled": -5.86, "lowest_empty": -3.99}, "HSE06-D3(BJ)": {"highest_filled": -6.69, "lowest_empty": -3.68}}, "dipole_e_Å": -0.34}, {"state": "the arriving gas", "is": "a molecule of C₂H₆O", "lengths_Å": {"O108–H114": 0.96}, "bonded_neighbours_Å": {"O108": "H114 0.96, C107 1.43", "H114": "O108 0.96"}, "bader_charges_e": {"O108": -1.18, "H114": 0.61}, "homo_lumo_gap_eV": {"r²SCAN+rVV10": 6.29, "HSE06-D3(BJ)": 6.94}}, {"state": "the adsorbed complex", "is": "a minimum off the path, the lowest that was found with the gas whole, which may lie at another site", "energy_eV": -1.18, "lengths_Å": {"O108–H114": 1.0, "O108–Ga65": 2.2, "H114–O66": 1.64}, "bonded_neighbours_Å": {"Ga65": "O53 1.85, O76 1.91, O54 1.92, O77 1.94, O108 2.20", "O66": "H102 0.98, Ga81 1.81", "O108": "H114 1.00, C107 1.44, Ga65 2.20", "H114": "O108 1.00"}, "bader_charges_e": {"Ga65": 1.96, "O66": -1.29, "O108": -1.24, "H114": 0.67, "sum over the atoms from the gas": 0.0}, "gap_eV": {"r²SCAN+rVV10": 1.84, "HSE06-D3(BJ)": 2.98}, "dipole_e_Å": -0.16, "other_bonds_since_the_reactants": "Ga65–O108 formed"}, {"state": "the path's start", "is": "a minimum", "energy_eV": -1.11, "lengths_Å": {"H114–O66": 1.69, "Ga70–O108": 2.15, "O108–H114": 0.99, "Ga81–O66": 1.82}}, {"state": "the saddle", "is": "a saddle", "energy_eV": -0.48, "lengths_Å": {"H114–O66": 1.02, "Ga70–O108": 1.97, "O108–H114": 1.63, "Ga81–O66": 1.91}, "angles_deg": {"O108–H114–O66": 135, "Ga81–O66–H114": 97, "H114–O108–Ga70": 125}, "bonded_neighbours_Å": {"O66": "H102 0.99, H114 1.02, Ga81 1.91", "Ga70": "O77 1.91, O79 1.92, O74 1.93, O108 1.97, O56 2.01", "Ga81": "O67 1.83, O79 1.83, O69 1.86, O66 1.91", "O108": "C107 1.42, Ga70 1.97", "H114": "O66 1.02"}, "bader_charges_e": {"O66": -1.34, "Ga70": 1.94, "Ga81": 1.89, "O108": -1.24, "H114": 0.7}, "gap_eV": {"r²SCAN+rVV10": 1.85, "HSE06-D3(BJ)": 2.98}, "dipole_e_Å": 0.07}, {"state": "the path's end", "is": "a minimum", "energy_eV": -0.85, "lengths_Å": {"H114–O66": 0.96, "Ga70–O108": 2.05, "O108–H114": 2.5, "Ga81–O66": 2.06}, "bonded_neighbours_Å": {"O66": "H114 0.96, H102 1.03, Ga81 2.06", "Ga70": "O77 1.91, O79 1.92, O74 1.92, O56 1.97, O108 2.05", "Ga81": "O69 1.88, O67 1.88, O79 1.92, O108 1.96, O66 2.06", "O108": "C107 1.42, Ga81 1.96, Ga70 2.05", "H114": "O66 0.96"}, "bader_charges_e": {"O66": -1.3, "Ga70": 1.93, "Ga81": 1.93, "O108": -1.23, "H114": 0.63}, "gap_eV": {"r²SCAN+rVV10": 1.91, "HSE06-D3(BJ)": 3.04}, "dipole_e_Å": 0.21, "other_bonds_since_the_reactants": "Ga81–O108 formed"}, {"state": "the surface after the step", "is": "a minimum", "lengths_Å": {"Ga70–O108": 2.15}, "bonded_neighbours_Å": {"Ga70": "O77 1.90, O74 1.91, O79 1.93, O56 1.96, O108 2.15", "Ga81": "O67 1.81, O108 1.87, O79 1.87, O69 1.88", "O108": "C107 1.43, Ga81 1.87, Ga70 2.15"}, "bader_charges_e": {"Ga70": 1.92, "Ga81": 1.87, "O108": -1.22}, "gap_eV": {"r²SCAN+rVV10": 1.84, "HSE06-D3(BJ)": 2.97}, "band_edges_from_the_vacuum_eV": {"r²SCAN+rVV10": {"highest_filled": -5.45, "lowest_empty": -3.61}, "HSE06-D3(BJ)": {"highest_filled": -6.24, "lowest_empty": -3.27}}, "dipole_e_Å": -0.08, "other_bonds_since_the_reactants": "Ga81–O108 formed"}, {"state": "the leaving gas", "is": "a molecule of H₂O", "lengths_Å": {"H114–O66": 0.96}, "stiff_vibrations_per_cm": [1630, 3778, 3882], "bonded_neighbours_Å": {"O66": "H114 0.96, H102 0.96", "H114": "O66 0.96"}, "bader_charges_e": {"O66": -1.22, "H114": 0.61}, "homo_lumo_gap_eV": {"r²SCAN+rVV10": 7.2, "HSE06-D3(BJ)": 7.96}}]}, "structures": {"about": "Positions in Å of the reacting groups and the atoms that hold them, with the vacuum along +z. The slab is periodic in its plane, so two bonded atoms may be printed a cell apart. The minima and saddles are r²SCAN+rVV10's.", "the path's start": "O56 8.86 3.23 13.29; O66 7.14 5.90 17.44; O67 8.40 8.02 15.50; O69 10.31 6.68 16.96; Ga70 8.43 3.36 15.20; O74 9.85 2.12 15.51; O77 6.59 2.98 15.00; O79 9.18 5.06 15.30; Ga81 8.53 6.42 16.39; H102 6.51 6.62 17.59; C106 6.61 1.75 18.10; C107 7.95 2.43 18.26; O108 8.14 3.51 17.33; H109 6.50 1.34 17.10; H110 5.79 2.45 18.27; H111 6.52 0.94 18.84; H112 8.08 2.82 19.27; H113 8.77 1.73 18.06; H114 7.51 4.25 17.53", "the saddle": "O56 8.84 3.22 13.32; O66 7.20 6.32 17.53; O67 8.47 8.02 15.48; O69 10.39 6.68 16.96; Ga70 8.40 3.44 15.27; O74 9.83 2.18 15.56; O77 6.57 2.97 14.96; O79 9.27 5.15 15.11; Ga81 8.67 6.40 16.31; H102 6.51 7.02 17.40; C106 7.00 2.07 18.19; C107 8.10 3.12 18.18; O108 7.96 4.03 17.10; H109 7.01 1.47 17.27; H110 6.01 2.53 18.26; H111 7.13 1.40 19.05; H112 8.08 3.69 19.12; H113 9.08 2.62 18.11; H114 7.04 5.32 17.46", "the path's end": "O56 8.83 3.20 13.27; O66 7.17 6.84 17.84; O67 8.34 7.86 15.52; O69 10.28 6.60 16.97; Ga70 8.41 3.49 15.17; O74 9.79 2.22 15.58; O77 6.59 2.95 14.99; O79 9.25 5.20 14.96; Ga81 8.52 6.22 16.42; H102 6.73 7.75 17.66; C106 7.14 2.58 18.29; C107 8.08 3.77 18.19; O108 7.92 4.42 16.93; H109 7.33 1.86 17.48; H110 6.09 2.90 18.18; H111 7.26 2.08 19.25; H112 7.88 4.49 18.99; H113 9.12 3.43 18.30; H114 6.48 6.18 17.94"}, "notes_on_the_results": {"doubts": ["In the adsorbed complex, from which the barrier counts, the gas is bonded to Ga65 and not to the reacting site. It binds there by 1.18 eV in r²SCAN+rVV10, so much of that value may be its release, and not the reaction's own barrier."]}, "run_times": ["search for the step's paths with the learned potential PET-MAD and D3(BJ) (114 atoms): 7,850 s on 16 vCPUs (AMD EPYC).", "first guesses at the step's saddles with the learned potential PET-MAD and D3(BJ) (114 atoms): 505 s on 16 vCPUs (AMD EPYC).", "searches for saddles and their ends with a learned potential, and not DFT, 3 runs (114 atoms): 38 to 212 s each on one shared H100.", "turning groups about their bonds, with no energies: 2 s on 4 vCPUs (AMD EPYC).", "relaxations with a learned potential, and not DFT, 2 runs (111 to 114 atoms): 27 to 53 s each on one shared H100.", "checks of the proposed structures with the learned potential PET-MAD and D3(BJ), 2 runs (114 atoms): 36 to 217 s each on 8 vCPUs (Intel Xeon).", "r²SCAN+rVV10 relaxation in VASP, with the learned potential PET-MAD choosing the steps, 11 runs (105 to 114 atoms): 822 to 2,492 s each on 32 vCPUs (AMD EPYC, Intel Xeon).", "r²SCAN+rVV10 single point in VASP, after a rough start in RPBE, 14 runs (105 to 114 atoms): 685 to 1,030 s each on 32 vCPUs (AMD EPYC, Intel Xeon).", "r²SCAN+rVV10 relaxation of a molecule in VASP, with the learned potential PET-MAD choosing the steps, 2 runs (3 to 9 atoms): 131 to 250 s each on 8 vCPUs (AMD EPYC, Intel Xeon).", "r²SCAN+rVV10 single point of a molecule in VASP, after a rough start in RPBE, 2 runs (3 to 9 atoms): 170 to 257 s each on 8 vCPUs (AMD EPYC).", "r²SCAN+rVV10 search for saddles and their ends in VASP, with the learned potential PET-MAD choosing the steps (114 atoms): 23,215 s on 32 vCPUs (AMD EPYC).", "search for the lowest product with the learned potential PET-MAD and D3(BJ) (114 atoms): 556 s on 16 vCPUs (AMD EPYC).", "rev-vdW-DF2 single point in VASP, after a rough start in RPBE, 6 runs (105 to 114 atoms): 557 to 980 s each on 16 vCPUs (AMD EPYC, Intel Xeon).", "RPBE single point in VASP, after a rough start in RPBE, 6 runs (105 to 114 atoms): 345 to 598 s each on 16 vCPUs (AMD EPYC, Intel Xeon).", "HSE06-D3(BJ) single point in VASP, after a rough start in RPBE, 6 runs (105 to 114 atoms): 1,147 to 1,789 s each on 32 vCPUs (AMD EPYC, Intel Xeon).", "rev-vdW-DF2 single point of a molecule in VASP, after a rough start in RPBE, 2 runs (3 to 9 atoms): 45 to 63 s each on 8 vCPUs (AMD EPYC).", "RPBE single point of a molecule in VASP, after a rough start in RPBE, 2 runs (3 to 9 atoms): 23 to 34 s each on 8 vCPUs (AMD EPYC).", "HSE06-D3(BJ) single point of a molecule in VASP, after a rough start in RPBE, 2 runs (3 to 9 atoms): 33 to 54 s each on 8 vCPUs (AMD EPYC).", "r²SCAN+rVV10 force constants by finite differences in VASP, 5 runs (105 to 114 atoms): 11,590 to 25,293 s each on 32 vCPUs (AMD EPYC, Intel Xeon).", "r²SCAN+rVV10 force constants by finite differences in VASP, 2 runs (3 to 9 atoms): 381 to 2,338 s each on 8 vCPUs (AMD EPYC)."]}